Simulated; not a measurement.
{"formula": "Mn7(PO4)6", "space_group": "P-1", "property": "refractive index and optical absorption", "method": {"name": "r²SCAN+U by independent particles, moved to HSE06's gap, without excitons, local fields, phonons or spin–orbit coupling", "program": "dft", "known_error": "We have no test on magnets, and in our tests on 54 other crystals with direct gaps over 1.2 eV, it missed the refractive index measured below the gap by 3% on average."}, "notes": ["HSE06 can hold up moments and open a false gap in a compound that is really a metal, as many with one d electron or a mixed valence are.", "The onsets share the error of HSE06's gap. In our tests on 44 magnetic insulators of 3d metals, HSE06 missed the measured gap, mostly an edge of absorption, by 0.7 eV on average, and was usually too wide.", "Coordinates of k are in the reciprocal axes of the conventional cell.", "The remaining notes are on the crystal's structure and ground state.", "In our tests on oxides of divalent Mn or Ni, the gap in r²SCAN with a U was mostly too narrow, by up to 1.8 eV.", "r²SCAN+U can choose the wrong magnetic order, or give one to a crystal that really has none."], "caution": "Some of these results are doubtful; see the notes after them.", "values": {"refractive_index_at_long_wavelengths": 1.87, "electronic_permittivity": 3.51, "refractive_index_at_589_nm": 2.12, "refractive_index_at_589_nm_by_polarisation": {"at 39° from b": 1.81, "at 26° from a": 2.1, "at 20° from c": 2.43}, "birefringence_at_long_wavelengths": 0.229, "birefringence_at_589_nm": 0.622, "abbe_number": null, "onset_of_direct_absorption_at_1_per_μm_eV": 2.04, "onset_above_band_gap_eV": 0.24, "onset_of_direct_absorption_at_10_per_μm_eV": 2.92, "direct_absorption_at_589_nm_per_μm": 2.6, "efficiency_of_an_ideal_solar_cell_0.5_μm_thick_by_direct_absorption_percent": 18.6}, "structure": {"cell": {"a": 6.337, "b": 8.335, "c": 9.148, "alpha": 100.46, "beta": 108.38, "gamma": 103.18}, "sites": [["Mn", "1a", 0, 0, 0], ["Mn", "2i", 0.0631, 0.7543, 0.544], ["Mn", "2i", 0.2689, 0.8007, 0.2546], ["Mn", "2i", 0.3659, 0.4457, 0.1069], ["P", "2i", 0.1092, 0.6115, 0.8518], ["P", "2i", 0.2376, 0.1641, 0.7733], ["P", "2i", 0.392, 0.2248, 0.3654], ["O", "2i", 0.0186, 0.2041, 0.6654], ["O", "2i", 0.1019, 0.6113, 0.6835], ["O", "2i", 0.1156, 0.5217, 0.1606], ["O", "2i", 0.1454, 0.7821, 0.9625], ["O", "2i", 0.2246, 0.9807, 0.7141], ["O", "2i", 0.2279, 0.2008, 0.9433], ["O", "2i", 0.2413, 0.2572, 0.4621], ["O", "2i", 0.2731, 0.0511, 0.2377], ["O", "2i", 0.3123, 0.5347, 0.9222], ["O", "2i", 0.3678, 0.771, 0.5135], ["O", "2i", 0.4414, 0.369, 0.2867], ["O", "2i", 0.461, 0.2841, 0.7747]], "relaxed_in": "r²SCAN+U (U = 1.7 eV on Mn)", "starting_structure": "a calculated one from the Materials Project"}, "ground_state": {"method": "r²SCAN+U", "program": "dft", "energy_above_hull_meV_per_atom": 5, "magnetic_order": "ferrimagnetic", "kind_of_order_is_decided_in_this_method": false}, "notes_on_the_results": {"notes": ["Every transition is moved up by 1.27 eV, which makes the least direct gap 2.01 eV, as in HSE06. The band gap in HSE06 is 1.79 eV, and without phonons nothing is absorbed between the two.", "The transition across r²SCAN+U's least direct gap, at a point near k = (0.01, 0.1, 0.07), is weak: its Kane energy 2|p|²/m is 0.02 eV, as a mean over polarisations. No transition at that point up to 3.0 eV higher has a mean Kane energy of 1 eV.", "Some polarisation reaches 1 per μm at 2.01 eV, and at 2.22 eV all of them do, a spread of 0.20 eV. The first polarisation lies at 31° from c and the last at 40° from b, 56° apart.", "Up to 9 eV, the mean ε₂, smoothed by 0.1 eV, has peaks of 1.2 at 3.0 eV, 1.2 at 3.9 eV and 1.9 at 6.7 eV.", "Light of 589 nm lies above the direct gap, so the index there is the real part of a complex one, which we haven't tested and which can change fast with the wavelength. The mean index rises by 0.0178 from 656 to 486 nm, for an Abbe number of 63.0, which doesn't count, since the crystal absorbs at or near those wavelengths.", "Sunlight (AM1.5G) offers 19.8 mA/cm² above the band gap of 1.79 eV, of which a film 500 nm thick on a mirror, with no reflection at its front, absorbs 13.6 by direct transitions. With only the radiative loss of a perfect absorber with that gap, a film's efficiency would be 18.6%. That is as uncertain as the absorption near the edge.", "The shift exceeds the gap that it corrects, so the strength of the absorption near the edge is uncertain. Where that absorption is strong, the index is uncertain too, even at long wavelengths. In a magnet one shift for all transitions is crude, and those within an ion's own shell, which colour many such crystals, are missing.", "The remaining notes are on the crystal's structure and ground state.", "The magnetic order is undecided, since the lowest states are too close to rank with confidence.", "The gap depends on the order: in r²SCAN+U and on the same k-points, another state, with opposed spins and no net moment, has a gap that is 0.31 eV wider."]}, "run_times": {"this_property": ["HSE06 single point with band energies (37 atoms, 18 k-points, bands at 8 k-points, spin-polarised): 1.7 min on 16 vCPUs (AMD EPYC).", "r²SCAN+U single point with independent-particle optics (37 atoms, 96 k-points, 283 bands, k·p interpolation between the k-points, spin-polarised): 4.2 min on 16 vCPUs (AMD EPYC).", "r²SCAN+U single point with independent-particle optics (37 atoms, 96 k-points, 1 k-point for the optics, 81 empty bands, spin-polarised): 2.9 min on 16 vCPUs (AMD EPYC).", "Together these used 2.4 vCPU-hours."]}}